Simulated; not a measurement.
{"formula": "Zr2TiPt9", "space_group": "P4/mmm", "property": "Bader charges", "method": {"name": "r²SCAN, with Bader's analysis of the density", "program": "our DFT code", "known_error": "In our tests on over 100 crystals, our DFT code's and VASP's mean charges of an element differed by 0.01 e in the median, and by about 0.3 e at most, in perchlorates, where our DFT code's match a calculation with all the electrons."}, "notes": ["Sites are numbered by element in the order of the structure's list, and are given only where an element's atoms differ by 0.05 e or more.", "A Bader charge is not an oxidation state: in a salt it's usually smaller, and in an alloy it also counts how the atoms share the space.", "Our own script averages the atoms' charges, and gives any maximum of the density on a bond between two like atoms of a non-metal or metalloid to those atoms.", "Electrons between the atoms, as in an electride, count as an atom's unless the density has a maximum there.", "The values leave out spin–orbit coupling."], "structure": {"cell": {"a": 3.99, "c": 11.967}, "sites": [["Zr", "2g", 0, 0, 0.3304], ["Ti", "1a", 0, 0, 0], ["Pt", "1c", 0.5, 0.5, 0], ["Pt", "2e", 0, 0.5, 0.5], ["Pt", "2h", 0.5, 0.5, 0.3305], ["Pt", "4i", 0, 0.5, 0.1606]], "relaxed_in": "r²SCAN", "starting_structure": "a calculated one from the Alexandria database"}, "values": {"mean_charges_e": {"Zr": 1.96, "Ti": 1.7, "Pt": -0.62}, "charges_of_unlike_sites_e": {"Pt1": -0.54, "Pt2": -0.64, "Pt3": -0.67, "Pt4": -0.62}, "mean_basin_volumes_Å3": {"Zr": 11.4, "Ti": 9.0, "Pt": 17.6}}, "ground_state": {"method": "r²SCAN", "program": "our DFT code", "energy_above_hull_meV_per_atom": 14, "magnetic_order": "none"}, "run_times": {"this_property": ["Our DFT code, r²SCAN single point with Bader charges (12 atoms, 486 k-points): 38 s on 4 vCPUs (AMD EPYC)."]}}